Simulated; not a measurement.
{"formula": "Ce2O3", "space_group": "P-3m1", "property": "the band gap in LAK, TASK, mTASK or HLE17, semilocal stand-ins for a hybrid", "method": {"name": "a meta-GGA made for gaps, starting from the crystal as relaxed in r²SCAN+U (U = 1 eV on Ce)", "program": "VASP 6.6.1", "settings": {"functional": "LAK"}, "run_in": "LAK", "in_general": "Each meta-GGA is self-consistent on the ground state's structure and magnetic order, without spin–orbit coupling. In our tests against measured gaps, mean errors for s–p semiconductors and wide-gap insulators were: TASK +0.1 and −0.5 eV, mTASK +0.4 and +0.5, LAK −0.2 and −2.4, HLE17 −0.3 and −1.7, and r²SCAN −0.6 and −2.5. All were low for oxides with empty d shells, and TASK averaged −0.7 in oxides and fluorides. VASP gives the levels, and our own scripts find the band edges. Any check in GPAW calls Libxc through a wrapper of our own for LAK and HLE17, and makes some of its PAW files afresh.", "caveats": ["In an insulator, potentials of this kind put the f levels of Ce too near the Fermi level. So a real gap that involves them usually comes out too small, and is often missing where the shell holds electrons.", "A structure of 1926 has it in P321. This is the accepted one, in P-3m1."]}, "notes": ["In an insulator, potentials of this kind put the f levels of Ce too near the Fermi level. So a real gap that involves them usually comes out too small, and is often missing where the shell holds electrons."], "values": {"band_gap_in_LAK_in_eV": 0.84, "excess_of_the_least_direct_gap_over_the_band_gap_in_LAK_in_eV": 0}, "structure": {"cell": {"a": 3.877, "c": 6.091}, "sites": [["Ce", "2d", "1/3", "2/3", 0.2458], ["O", "1a", 0, 0, 0], ["O", "2d", "1/3", "2/3", 0.6457]], "relaxed_in": "r²SCAN+U (U = 1 eV on Ce)", "starting_structure": "a calculated one from the Materials Project"}, "notes_on_the_results": {"notes": ["Band gap in LAK, by VASP, on the structure and in the magnetic order that r²SCAN+U gave: 0.84 eV, direct, at K. It has no U, but was started by a run in r²SCAN with one, in the ground state's filling of the f orbitals, and kept that filling.", "Band gap in r²SCAN+U itself, by our DFT code in the ground state: 1.33 eV, direct, at K.", "Moments within atomic spheres in LAK: Ce 0.92 μB (r²SCAN+U has 0.92)."]}, "run_times": {"this_calculation": ["VASP, LAK ground state and band-edge search, including its r²SCAN+U start (5 atoms, 144 k-points, spin-polarised): 3.5 min on 16 vCPUs (Intel Xeon)."]}}